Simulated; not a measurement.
{"formula": "Cu2MnPaO6", "space_group": "P1", "property": "relaxed structure and formation energy", "method": {"name": "r²SCAN+U (U = 3 eV on Cu and 1.7 eV on Mn)", "program": "dft", "known_error": "On oxides, oxysalts and halides of mono- and divalent Cu in our tests, each left out of the fit of its elements' energies, it missed measured formation enthalpies by 0.02 eV per atom on average."}, "notes": ["A learned potential took the relaxation's first steps, and DFT finished it. No distortion of lower symmetry was looked for, except any that an order of spins or orbitals brings, so the crystal may be unstable against one.", "The values with spin–orbit coupling rest on a further run, with no atom moved and the spins started along c. All the others leave it out. With Pa to Cm we haven't tested the coupling's effect on the formation energy against measurement, and it can differ much between functionals and between programs.", "The hull is built from a list of measured and predicted phases of these elements, in the same method. Most of those were relaxed by a learned potential and then loosely by DFT, which in a few left the potential's cell as it was.", "The energies of the metals with a U, and of O₂, F₂ and Cl₂, each have a shift that is fitted to measured formation enthalpies.", "A label such as Cu1 counts that element's sites, in the structure's order.", "Our list of phases has no other structure of this formula, so none was compared.", "Few compounds of Pa have been made, so a missing competing phase is likelier than usual.", "Protactinium has no stable isotope, so this crystal is radioactive.", "Its gap is called direct or indirect in the zone of the magnetic cell, which is twice as large as the crystal's primitive cell and folds its bands.", "In our tests on ten oxides and oxychlorides of divalent Cu, the gap in r²SCAN with a U missed measured ones by 0.4 eV on average, and was from 1.0 too narrow to 0.4 too wide.", "r²SCAN+U can choose the wrong magnetic order, or give one to a crystal that really has none.", "Where Cu is beyond divalent, the gap and the moments can be false: r²SCAN with a U gave both to LaCuO₃, whose films are paramagnetic metals (Wang et al., arXiv:2504.07369, 2025)."], "caution": "Some of these results are doubtful; see the notes after them.", "values": {"formation_energy_eV_per_atom": -2.088, "energy_above_hull_meV_per_atom": 127, "band_gap_eV": 1.41, "gap_is_direct": false, "least_direct_gap_eV": 1.47, "density_g_per_cm3": 7.22, "volume_Å3_per_atom": 11.71, "magnetic_order": "antiferromagnetic", "kind_of_order_is_decided_in_this_method": true, "net_moment_μB_per_formula_unit": 0.0, "formation_energy_with_spin_orbit_eV_per_atom": -2.1, "band_gap_with_spin_orbit_eV": 1.38, "dimensions_of_bonding": 3, "is_polar": true, "nearest_neighbours_Å": {"Mn–O": 1.89, "Cu–O": 1.92, "Pa–O": 2.11}, "neighbours": {"Cu1": "6 O at 1.96 to 2.41 Å [CuO₆ octahedron, uneven bonds, angles 72 to 104°]", "Cu2": "6 O (5 at 1.92 to 2.22 and 1 at 2.71 Å) [CuO₆ octahedron, uneven bonds, angles 75 to 108°]", "Mn": "6 O (4 at 1.89 to 1.98 and 2 at 2.25 to 2.41 Å) [MnO₆ octahedron, uneven bonds, angles 74 to 103°]", "Pa": "6 O at 2.11 to 2.34 Å [PaO₆ octahedron, uneven bonds, angles 74 to 103°]", "O1 and O2": "1 Mn at 1.98 Å, 2 Cu at 2.01 to 2.22 Å and 1 Pa at 2.22 to 2.34 Å", "O3": "1 Mn at 1.92 Å, 2 Cu at 1.92 and 2.41 Å and 1 Pa at 2.17 Å", "O4": "2 Cu at 1.98 and 2.26 Å, 1 Pa at 2.14 Å and 1 Mn at 2.25 Å", "O5": "2 Cu at 1.99 and 2.09 Å, 1 Pa at 2.11 Å and 1 Mn at 2.41 Å", "O6": "1 Mn at 1.89 Å, 2 Cu at 1.96 and 2.71 Å and 1 Pa at 2.20 Å"}, "shortest_distances_of_other_pairs_Å": {"Cu–Mn": 2.9, "Cu–Pa": 2.95, "Cu–Cu": 3.6, "Mn–Pa": 3.68}, "lowest_mixture_of_other_formulas": [{"formula": "MnPaO4", "space_group": "P2/c", "share_of_atoms": 0.6, "formation_energy_eV_per_atom": -3.149, "structure_is_by_analogy": true}, {"formula": "CuO", "space_group": "C2/c", "share_of_atoms": 0.4, "formation_energy_eV_per_atom": -0.813, "structure_is_from": "the Materials Project"}], "energy_above_that_mixture_meV_per_atom": 127}, "structure": {"cell": {"a": 5.233, "b": 5.242, "c": 5.558, "alpha": 61.89, "beta": 86.61, "gamma": 62.69}, "sites": [["Cu", "1a", 0, 0, 0], ["Cu", "1a", 0.4689, 0.0245, 0.4986], ["Mn", "1a", 0.1942, 0.6021, 0.6011], ["Pa", "1a", 0.6928, 0.601, 0.1059], ["O", "1a", 0.0899, 0.5346, 0.3065], ["O", "1a", 0.2777, 0.794, 0.7986], ["O", "1a", 0.4048, 0.7911, 0.348], ["O", "1a", 0.5863, 0.0919, 0.7878], ["O", "1a", 0.7648, 0.1126, 0.2845], ["O", "1a", 0.9593, 0.4439, 0.8317]], "relaxed_in": "r²SCAN+U (U = 3 eV on Cu and 1.7 eV on Mn)", "before_relaxation": {"source": "a calculated one from the Alexandria database", "space_group": "P1", "cell": {"a": 5.253, "b": 5.278, "c": 5.632, "alpha": 62.2, "beta": 86.54, "gamma": 62.9}, "sites": [["Cu", "1a", 0, 0, 0], ["Cu", "1a", 0.4778, 0.0185, 0.5045], ["Mn", "1a", 0.1961, 0.6011, 0.5963], ["Pa", "1a", 0.6935, 0.6026, 0.1007], ["O", "1a", 0.0885, 0.538, 0.2989], ["O", "1a", 0.2806, 0.7994, 0.7921], ["O", "1a", 0.4118, 0.7951, 0.3439], ["O", "1a", 0.5894, 0.0939, 0.7838], ["O", "1a", 0.7615, 0.1137, 0.2871], ["O", "1a", 0.9601, 0.4412, 0.835]]}}, "notes_on_the_results": {"notes": ["Through its 6 O, Cu1 shares a face with 1 Mn, edges with 3 Pa, and corners with 6 Cu (Cu–O–Cu 124 to 139°) and 3 Mn. Through its 6 O, Cu2 shares a face with 1 Pa, edges with 3 Mn, and corners with 6 Cu (Cu–O–Cu 124 to 139°) and 3 Pa. Through its 6 O, Mn shares a face with 1 Cu, edges with 3 Cu, and corners with 3 Cu and 6 Pa. Through its 6 O, Pa shares a face with 1 Cu, edges with 3 Cu, and corners with 3 Cu and 6 Mn.", "The formation energy is relative to Cu's fitted energy, Mn's fitted energy, tetragonal Pa and O₂'s fitted energy.", "Occupations of the d shells' natural orbitals, out of 1 for each spin, with U = 3 eV on Cu and 1.7 eV on Mn: Cu1, majority 1.00, 0.99 × 4 and minority 0.99 × 4, 0.38; Cu2, majority 1.00 × 2, 0.99 × 2, 0.98 and minority 1.00, 0.99 × 2, 0.98, 0.36; Mn, majority 1.00, 0.99 × 2, 0.98, 0.46 and minority 0.25, 0.13, 0.08, 0.07, 0.06.", "The electrons with a U may settle in several states, and this is the lowest that a search found in this cell."]}, "run_times": {"relaxation_and_ground_state": ["The learned potential PET-OMat, first guess at the structure, which DFT may not use (10 atoms): 9 s on 4 vCPUs (AMD EPYC).", "r²SCAN+U single point, 9 runs (spin-polarised): from 39 s (10 atoms, 80 k-points, light settings) to 77 s (10 atoms, 80 k-points) on 4 vCPUs (Intel Xeon), summing to 8.3 min.", "r²SCAN+U single point, 16 runs (spin-polarised): from 10 s (20 atoms, 40 k-points, light settings) to 2.4 min (20 atoms, 160 k-points) on 16 vCPUs, summing to 8.4 min.", "r²SCAN+U search for the lowest filling of the orbitals, 2 runs (spin-polarised, light settings): 38 s (20 atoms, 12 k-points) and 82 s (10 atoms, 3×3×3 k-mesh) on 4 vCPUs (Intel Xeon).", "r²SCAN+U relaxation, 2 runs (spin-polarised): 70 s (10 atoms, 80 k-points, 8 steps) and 4.6 min (20 atoms, 48 k-points, 9 steps) on 16 vCPUs (Intel Xeon).", "r²SCAN+U single point with band energies, 4 runs (20 atoms, spin-polarised): from 34 s (32 k-points, bands at 14 k-points) to 4.0 min (160 k-points, bands at 145 k-points) on 16 vCPUs (Intel Xeon), summing to 9.5 min.", "r²SCAN+U+SOC single point with band energies (20 atoms, 32 k-points, bands at 14 k-points): 1.9 min on 16 vCPUs (Intel Xeon).", "Together these used 7.5 vCPU-hours."]}}